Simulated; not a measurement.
{"material": "amorphous La₁O₁.₀₉N₀.₂₇ on 4H-SiC", "family": "amorphous insulators on GaN and silicon carbide", "design": {"channel": "4H-SiC", "host": "La", "guest": null, "share": 0.5, "nitrogen": 0.2}, "what": "one periodic stack of amorphous La₁O₁.₀₉N₀.₂₇ and 4H-SiC(0001), with two interfaces", "formula": "La36C120H24N12O48Si120", "method": "Quenched from the melt with the learned potential PET-MAD, and partly relaxed in r²SCAN with the channel's inner planes held. The barriers use this stack's line-up, HSE06 edges for the channel, and dielectric-dependent PBE0 edges for the vibrating glass. The channel is two mirrored halves, whose backs are capped with hydrogen and face each other across a gap.", "check_against_measurements": {"summary": "Barriers for holes were compared with 18 photoemission values from three groups, mostly of simple oxides on GaN. A change of insulator within one group's values was 0.63 eV off, against 1.03 eV for predicting no change, but among the metal oxides alone it was hardly better than predicting no change. Barriers for electrons failed the same check (1.6 eV off, no better than no change), and oxynitrides, the interface's own dipole and the other properties are unchecked.", "properties": {"barrier for holes": {"bar": "missed, with an error in a change of 0.63 eV, where 0.5 was allowed and predicting no change gives 1.03", "least_change_taken_as_resolved": "0.65 eV"}}, "failed": {"barrier for electrons": "an error in a change of 1.63 eV, against a bar of 0.50 and 1.60 for predicting no change"}}, "known_limit": "Against 12 measured cases on GaN and SiC, ten of this method's conduction edges were within about 0.8 eV, as often high as low. MgO's was about 3 eV too low, and that of an oxide of Al and Ti 1.5 eV too high. So a change in the barrier for electrons between insulators was no better than predicting none.", "caveats": ["By our own rule, a cell is partly crystallised if its cations' strongest Bragg peak is over half a perfect crystal's. Glassy ones have 0.15 to 0.4 of it, and some lie between.", "The hybrid's gaps of these glasses can miss those of real films by about 2 eV either way. Silica's is 9.9 eV against a measured 8.9 (Afanas'ev and Stesmans, 2000), and MgO's barriers on GaN are 2.3 eV for holes and 0.1 for electrons, against a measured 1.2 and 2.8 (Supardan and colleagues, 2019)."], "quench_ps": 13.8, "partly_crystallised": false, "strongest_bragg_peak_of_the_cations": 0.396, "barriers_ev": {"electrons": -0.617, "holes": 0.688}, "r2scan_gap_at_one_k_point_ev": 1.538, "largest_force_left_ev_angstrom": 0.359, "structure_from_learned_potential": {"lattice_angstrom": [[9.228, 5.328, 0.0], [-9.228, 5.328, 0.0], [0.0, 0.0, 47.194]], "sites_fractional": [["Si", 0.0092, 0.5191, 0.5832], ["Si", 0.1986, 0.8434, 0.5794], ["Si", 0.006, 0.0028, 0.5854], ["Si", 0.1622, 0.3402, 0.5815], ["Si", 0.3335, 0.6651, 0.5738], ["Si", 0.3366, 0.1731, 0.5802], ["Si", 0.5003, 0.5017, 0.5825], ["Si", 0.6655, 0.8321, 0.5813], ["Si", 0.4742, 0.9843, 0.5806], ["Si", 0.6676, 0.3343, 0.5821], ["Si", 0.8353, 0.6688, 0.5825], ["Si", 0.8289, 0.1655, 0.5818], ["C", 0.1716, 0.6698, 0.5648], ["C", 0.3355, 0.0126, 0.5635], ["C", 0.1662, 0.1718, 0.569], ["C", 0.3344, 0.498, 0.5669], ["C", 0.5011, 0.8342, 0.5664], ["C", 0.5038, 0.339, 0.5679], ["C", 0.668, 0.6677, 0.5682], ["C", 0.8356, 0.9998, 0.5692], ["C", 0.6574, 0.1598, 0.5696], ["C", 0.8347, 0.5027, 0.5686], ["C", 0.0111, 0.8355, 0.5709], ["C", 0.9954, 0.3388, 0.5687], ["Si", 0.1663, 0.6666, 0.5258], ["Si", 0.3337, 0.0025, 0.5255], ["Si", 0.1656, 0.1669, 0.5283], ["Si", 0.3335, 0.499, 0.5267], ["Si", 0.5009, 0.8343, 0.5265], ["Si", 0.5011, 0.3346, 0.5278], ["Si", 0.6671, 0.6664, 0.5279], ["Si", 0.8345, 0.0001, 0.5284], ["Si", 0.6642, 0.165, 0.5283], ["Si", 0.8335, 0.5003, 0.5282], ["Si", 0.0026, 0.8341, 0.5288], ["Si", 0.9986, 0.3343, 0.5282], ["C", 0.1667, 0.5, 0.5141], ["C", 0.3333, 0.8333, 0.5141], ["C", 0.1667, 1.0, 0.5141], ["C", 0.3333, 0.3333, 0.5141], ["C", 0.5, 0.6667, 0.5141], ["C", 0.5, 0.1667, 0.5141], ["C", 0.6667, 0.5, 0.5141], ["C", 0.8333, 0.8333, 0.5141], ["C", 0.6667, 1.0, 0.5141], ["C", 0.8333, 0.3333, 0.5141], ["C", 0.0, 0.6667, 0.5141], ["C", 0.0, 0.1667, 0.5141], ["Si", 0.1667, 0.5, 0.474], ["Si", 0.3333, 0.8333, 0.474], ["Si", 0.1667, 1.0, 0.474], ["Si", 0.3333, 0.3333, 0.474], ["Si", 0.5, 0.6667, 0.474], ["Si", 0.5, 0.1667, 0.474], ["Si", 0.6667, 0.5, 0.474], ["Si", 0.8333, 0.8333, 0.474], ["Si", 0.6667, 1.0, 0.474], ["Si", 0.8333, 0.3333, 0.474], ["Si", 0.0, 0.6667, 0.474], ["Si", 0.0, 0.1667, 0.474], ["C", 0.1667, 0.6667, 0.4606], ["C", 0.3333, 0.0, 0.4606], ["C", 0.1667, 0.1667, 0.4606], ["C", 0.3333, 0.5, 0.4606], ["C", 0.5, 0.8333, 0.4606], ["C", 0.5, 0.3333, 0.4606], ["C", 0.6667, 0.6667, 0.4606], ["C", 0.8333, 0.0, 0.4606], ["C", 0.6667, 0.1667, 0.4606], ["C", 0.8333, 0.5, 0.4606], ["C", 0.0, 0.8333, 0.4606], ["C", 0.0, 0.3333, 0.4606], ["Si", 0.1667, 0.6667, 0.4206], ["Si", 0.3333, 0.0, 0.4206], ["Si", 0.1667, 0.1667, 0.4206], ["Si", 0.3333, 0.5, 0.4206], ["Si", 0.5, 0.8333, 0.4206], ["Si", 0.5, 0.3333, 0.4206], ["Si", 0.6667, 0.6667, 0.4206], ["Si", 0.8333, 0.0, 0.4206], ["Si", 0.6667, 0.1667, 0.4206], ["Si", 0.8333, 0.5, 0.4206], ["Si", 0.0, 0.8333, 0.4206], ["Si", 0.0, 0.3333, 0.4206], ["C", 1.0, 0.5, 0.4074], ["C", 0.1667, 0.8333, 0.4074], ["C", 0.0, 0.0, 0.4074], ["C", 0.1667, 0.3333, 0.4074], ["C", 0.3333, 0.6667, 0.4074], ["C", 0.3333, 0.1667, 0.4074], ["C", 0.5, 0.5, 0.4074], ["C", 0.6667, 0.8333, 0.4074], ["C", 0.5, 1.0, 0.4074], ["C", 0.6667, 0.3333, 0.4074], ["C", 0.8333, 0.6667, 0.4074], ["C", 0.8333, 0.1667, 0.4074], ["Si", 1.0, 0.5, 0.3673], ["Si", 0.1667, 0.8333, 0.3673], ["Si", 0.0, 0.0, 0.3673], ["Si", 0.1667, 0.3333, 0.3673], ["Si", 0.3333, 0.6667, 0.3673], ["Si", 0.3333, 0.1667, 0.3673], ["Si", 0.5, 0.5, 0.3673], ["Si", 0.6667, 0.8333, 0.3673], ["Si", 0.5, 1.0, 0.3673], ["Si", 0.6667, 0.3333, 0.3673], ["Si", 0.8333, 0.6667, 0.3673], ["Si", 0.8333, 0.1667, 0.3673], ["C", 0.1667, 0.6667, 0.3539], ["C", 0.3333, 0.0, 0.3539], ["C", 0.1667, 0.1667, 0.3539], ["C", 0.3333, 0.5, 0.3539], ["C", 0.5, 0.8333, 0.3539], ["C", 0.5, 0.3333, 0.3539], ["C", 0.6667, 0.6667, 0.3539], ["C", 0.8333, 0.0, 0.3539], ["C", 0.6667, 0.1667, 0.3539], ["C", 0.8333, 0.5, 0.3539], ["C", 0.0, 0.8333, 0.3539], ["C", 0.0, 0.3333, 0.3539], ["H", 0.1667, 0.6667, 0.3312], ["H", 0.3333, 0.0, 0.3312], ["H", 0.1667, 0.1667, 0.3312], ["H", 0.3333, 0.5, 0.3312], ["H", 0.5, 0.8333, 0.3312], ["H", 0.5, 0.3333, 0.3312], ["H", 0.6667, 0.6667, 0.3312], ["H", 0.8333, 0.0, 0.3312], ["H", 0.6667, 0.1667, 0.3312], ["H", 0.8333, 0.5, 0.3312], ["H", 0.0, 0.8333, 0.3312], ["H", 0.0, 0.3333, 0.3312], ["Si", 0.0, 0.4981, 0.9982], ["Si", 0.1699, 0.8387, 0.998], ["Si", 0.0034, 0.0025, 0.0], ["Si", 0.1629, 0.3324, 0.0069], ["Si", 0.3287, 0.6665, 0.9997], ["Si", 0.3326, 0.1754, 0.9993], ["Si", 0.4995, 0.5036, 0.9969], ["Si", 0.6724, 0.8336, 0.9992], ["Si", 0.5017, 0.9981, 0.999], ["Si", 0.6658, 0.3326, 0.9987], ["Si", 0.8385, 0.6691, 0.9986], ["Si", 0.834, 0.163, 0.9998], ["C", 0.1641, 0.668, 0.0125], ["C", 0.3361, 0.0053, 0.012], ["C", 0.1667, 0.1668, 0.0151], ["C", 0.3335, 0.5022, 0.0135], ["C", 0.5007, 0.831, 0.0124], ["C", 0.5014, 0.3378, 0.0124], ["C", 0.6687, 0.6662, 0.0123], ["C", 0.8352, 0.9995, 0.0137], ["C", 0.6672, 0.1659, 0.0125], ["C", 0.8342, 0.4993, 0.0121], ["C", 0.0031, 0.8354, 0.0128], ["C", 0.9954, 0.3329, 0.0143], ["Si", 0.1658, 0.6672, 0.0528], ["Si", 0.3339, 0.0011, 0.0525], ["Si", 0.1668, 0.1663, 0.0544], ["Si", 0.334, 0.5007, 0.0536], ["Si", 0.5002, 0.8329, 0.0528], ["Si", 0.5007, 0.3345, 0.0526], ["Si", 0.667, 0.6662, 0.0525], ["Si", 0.8333, 0.9994, 0.0533], ["Si", 0.6664, 0.1665, 0.0528], ["Si", 0.8335, 0.5, 0.0526], ["Si", 0.0004, 0.8333, 0.0528], ["Si", 0.9989, 0.3335, 0.054], ["C", 0.1667, 0.5, 0.0666], ["C", 0.3333, 0.8333, 0.0666], ["C", 0.1667, 1.0, 0.0666], ["C", 0.3333, 0.3333, 0.0666], ["C", 0.5, 0.6667, 0.0666], ["C", 0.5, 0.1667, 0.0666], ["C", 0.6667, 0.5, 0.0666], ["C", 0.8333, 0.8333, 0.0666], ["C", 0.6667, 1.0, 0.0666], ["C", 0.8333, 0.3333, 0.0666], ["C", 0.0, 0.6667, 0.0666], ["C", 0.0, 0.1667, 0.0666], ["Si", 0.1667, 0.5, 0.1067], ["Si", 0.3333, 0.8333, 0.1067], ["Si", 0.1667, 1.0, 0.1067], ["Si", 0.3333, 0.3333, 0.1067], ["Si", 0.5, 0.6667, 0.1067], ["Si", 0.5, 0.1667, 0.1067], ["Si", 0.6667, 0.5, 0.1067], ["Si", 0.8333, 0.8333, 0.1067], ["Si", 0.6667, 1.0, 0.1067], ["Si", 0.8333, 0.3333, 0.1067], ["Si", 0.0, 0.6667, 0.1067], ["Si", 0.0, 0.1667, 0.1067], ["C", 0.1667, 0.6667, 0.1201], ["C", 0.3333, 0.0, 0.1201], ["C", 0.1667, 0.1667, 0.1201], ["C", 0.3333, 0.5, 0.1201], ["C", 0.5, 0.8333, 0.1201], ["C", 0.5, 0.3333, 0.1201], ["C", 0.6667, 0.6667, 0.1201], ["C", 0.8333, 0.0, 0.1201], ["C", 0.6667, 0.1667, 0.1201], ["C", 0.8333, 0.5, 0.1201], ["C", 0.0, 0.8333, 0.1201], ["C", 0.0, 0.3333, 0.1201], ["Si", 0.1667, 0.6667, 0.1601], ["Si", 0.3333, 0.0, 0.1601], ["Si", 0.1667, 0.1667, 0.1601], ["Si", 0.3333, 0.5, 0.1601], ["Si", 0.5, 0.8333, 0.1601], ["Si", 0.5, 0.3333, 0.1601], ["Si", 0.6667, 0.6667, 0.1601], ["Si", 0.8333, 0.0, 0.1601], ["Si", 0.6667, 0.1667, 0.1601], ["Si", 0.8333, 0.5, 0.1601], ["Si", 0.0, 0.8333, 0.1601], ["Si", 0.0, 0.3333, 0.1601], ["C", 1.0, 0.5, 0.1733], ["C", 0.1667, 0.8333, 0.1733], ["C", 0.0, 0.0, 0.1733], ["C", 0.1667, 0.3333, 0.1733], ["C", 0.3333, 0.6667, 0.1733], ["C", 0.3333, 0.1667, 0.1733], ["C", 0.5, 0.5, 0.1733], ["C", 0.6667, 0.8333, 0.1733], ["C", 0.5, 1.0, 0.1733], ["C", 0.6667, 0.3333, 0.1733], ["C", 0.8333, 0.6667, 0.1733], ["C", 0.8333, 0.1667, 0.1733], ["Si", 1.0, 0.5, 0.2134], ["Si", 0.1667, 0.8333, 0.2134], ["Si", 0.0, 0.0, 0.2134], ["Si", 0.1667, 0.3333, 0.2134], ["Si", 0.3333, 0.6667, 0.2134], ["Si", 0.3333, 0.1667, 0.2134], ["Si", 0.5, 0.5, 0.2134], ["Si", 0.6667, 0.8333, 0.2134], ["Si", 0.5, 1.0, 0.2134], ["Si", 0.6667, 0.3333, 0.2134], ["Si", 0.8333, 0.6667, 0.2134], ["Si", 0.8333, 0.1667, 0.2134], ["C", 0.1667, 0.6667, 0.2268], ["C", 0.3333, 0.0, 0.2268], ["C", 0.1667, 0.1667, 0.2268], ["C", 0.3333, 0.5, 0.2268], ["C", 0.5, 0.8333, 0.2268], ["C", 0.5, 0.3333, 0.2268], ["C", 0.6667, 0.6667, 0.2268], ["C", 0.8333, 0.0, 0.2268], ["C", 0.6667, 0.1667, 0.2268], ["C", 0.8333, 0.5, 0.2268], ["C", 0.0, 0.8333, 0.2268], ["C", 0.0, 0.3333, 0.2268], ["H", 0.1667, 0.6667, 0.2494], ["H", 0.3333, 0.0, 0.2494], ["H", 0.1667, 0.1667, 0.2494], ["H", 0.3333, 0.5, 0.2494], ["H", 0.5, 0.8333, 0.2494], ["H", 0.5, 0.3333, 0.2494], ["H", 0.6667, 0.6667, 0.2494], ["H", 0.8333, 0.0, 0.2494], ["H", 0.6667, 0.1667, 0.2494], ["H", 0.8333, 0.5, 0.2494], ["H", 0.0, 0.8333, 0.2494], ["H", 0.0, 0.3333, 0.2494], ["O", 0.6371, 0.6792, 0.8987], ["La", 0.811, 0.285, 0.9297], ["O", 0.592, 0.9696, 0.7947], ["O", 0.7099, 0.3425, 0.6749], ["O", 0.7534, 0.5998, 0.746], ["N", 0.4933, 0.7735, 0.8516], ["O", 0.4837, 0.305, 0.7238], ["La", 0.4917, 0.6964, 0.8024], ["La", 0.8877, 0.0003, 0.9295], ["O", 0.6707, 0.1087, 0.7366], ["O", 0.0453, 0.8149, 0.8246], ["La", 0.807, 0.6089, 0.7965], ["O", 0.2937, 0.0882, 0.7767], ["O", 0.6684, 0.0142, 0.912], ["N", 0.7964, 0.1073, 0.8517], ["La", 0.5264, 0.8932, 0.7069], ["La", 0.5064, 0.7857, 0.933], ["O", 0.8203, 0.1639, 0.6165], ["La", 0.9708, 0.2039, 0.717], ["La", 0.4918, 0.1203, 0.6479], ["O", 0.0218, 0.0206, 0.9663], ["La", 0.1939, 0.2173, 0.6459], ["O", 0.5301, 0.7526, 0.7489], ["N", 0.5471, 0.9406, 0.659], ["La", 0.6638, 0.5139, 0.6504], ["La", 0.0722, 0.8099, 0.6375], ["O", 0.0069, 0.9801, 0.7424], ["La", 0.7574, 0.9652, 0.7621], ["N", 0.0424, 0.5778, 0.6178], ["La", 0.3772, 0.9207, 0.7747], ["La", 0.469, 0.5123, 0.7301], ["O", 0.8938, 0.478, 0.8284], ["O", 0.6713, 0.334, 0.6169], ["N", 0.9784, 0.9899, 0.8816], ["O", 0.6684, 0.3555, 0.7829], ["N", 0.0133, 0.0002, 0.6219], ["La", 0.9163, 0.3675, 0.6458], ["O", 0.6625, 0.3274, 0.9639], ["La", 0.3976, 0.7151, 0.6383], ["O", 0.1649, 0.3674, 0.6154], ["O", 0.2931, 0.5732, 0.9106], ["La", 0.6711, 0.532, 0.9339], ["O", 0.1822, 0.8486, 0.9634], ["La", 0.7682, 0.2178, 0.8097], ["La", 0.2314, 0.3962, 0.9461], ["O", 0.7772, 0.8207, 0.801], ["O", 0.6147, 0.5328, 0.8338], ["O", 0.7799, 0.9527, 0.7042], ["La", 0.1451, 0.6441, 0.8354], ["O", 0.9833, 0.7077, 0.6823], ["La", 0.3991, 0.0815, 0.9354], ["O", 0.5033, 0.9869, 0.9644], ["O", 0.3109, 0.6522, 0.9651], ["La", 0.5476, 0.0161, 0.8702], ["O", 0.3189, 0.194, 0.9653], ["O", 0.2043, 0.4656, 0.8404], ["O", 0.3962, 0.4642, 0.7814], ["O", 0.2112, 0.1665, 0.8335], ["O", 0.8501, 0.6707, 0.9642], ["N", 0.249, 0.678, 0.7914], ["O", 0.5961, 0.2737, 0.904], ["La", 0.7984, 0.985, 0.6501], ["O", 0.6386, 0.8185, 0.6154], ["O", 0.2182, 0.3253, 0.7306], ["O", 0.3036, 0.8908, 0.7278], ["O", 0.025, 0.2577, 0.9144], ["La", 0.7222, 0.4286, 0.8657], ["N", 0.9589, 0.1827, 0.7857], ["La", 0.1497, 0.4146, 0.775], ["La", 0.4449, 0.2953, 0.8071], ["O", 0.8481, 0.1633, 0.9657], ["O", 0.3076, 0.6678, 0.6856], ["La", 0.8464, 0.7758, 0.7124], ["La", 0.1235, 0.6784, 0.9279], ["La", 0.1324, 0.6567, 0.7121], ["O", 0.0049, 0.4813, 0.9636], ["O", 0.4893, 0.5013, 0.6172], ["La", 0.0383, 0.2321, 0.8645], ["O", 0.6876, 0.8402, 0.9647], ["N", 0.9925, 0.2187, 0.6701], ["O", 0.3478, 0.1692, 0.6145], ["O", 0.9924, 0.4332, 0.7337], ["La", 0.7101, 0.3433, 0.7314], ["La", 0.2612, 0.1035, 0.7236], ["La", 0.1647, 0.9708, 0.8645], ["O", 0.5663, 0.2116, 0.8398], ["La", 0.4139, 0.5536, 0.8709], ["O", 0.8304, 0.6736, 0.6175], ["La", 0.0583, 0.0204, 0.7948], ["La", 0.7605, 0.8583, 0.8552], ["N", 0.3336, 0.8862, 0.6095], ["O", 0.2783, 0.0768, 0.6735], ["N", 0.2925, 0.8992, 0.8981], ["O", 0.6226, 0.629, 0.688], ["O", 0.9018, 0.5207, 0.9027], ["N", 0.4829, 0.509, 0.961]]}, "structure_after_r2scan": {"lattice_angstrom": [[9.228, 5.328, 0.0], [-9.228, 5.328, 0.0], [0.0, 0.0, 47.194]], "sites_fractional": [["Si", 0.0052, 0.5161, 0.583], ["Si", 0.1903, 0.8359, 0.5779], ["Si", 0.004, 0.0004, 0.5854], ["Si", 0.162, 0.3416, 0.5827], ["Si", 0.331, 0.6853, 0.5764], ["Si", 0.3355, 0.1692, 0.5808], ["Si", 0.4983, 0.502, 0.5836], ["Si", 0.6622, 0.8296, 0.5806], ["Si", 0.478, 0.9816, 0.5787], ["Si", 0.665, 0.3323, 0.5821], ["Si", 0.8324, 0.6673, 0.5824], ["Si", 0.8256, 0.1617, 0.5818], ["C", 0.1629, 0.6647, 0.5636], ["C", 0.3334, 0.0087, 0.5641], ["C", 0.1671, 0.1723, 0.5696], ["C", 0.3325, 0.5093, 0.5699], ["C", 0.5046, 0.8355, 0.5646], ["C", 0.5002, 0.337, 0.5683], ["C", 0.6662, 0.6662, 0.5682], ["C", 0.834, 0.9978, 0.5693], ["C", 0.6575, 0.1598, 0.569], ["C", 0.8317, 0.5009, 0.5686], ["C", 0.0078, 0.8342, 0.5704], ["C", 0.9936, 0.3359, 0.5694], ["Si", 0.1655, 0.6655, 0.5252], ["Si", 0.3334, 0.0024, 0.5258], ["Si", 0.1657, 0.1672, 0.5287], ["Si", 0.3335, 0.5019, 0.528], ["Si", 0.5009, 0.8337, 0.5256], ["Si", 0.5006, 0.3347, 0.5281], ["Si", 0.6667, 0.6658, 0.5281], ["Si", 0.8341, 0.9994, 0.5285], ["Si", 0.6639, 0.1647, 0.528], ["Si", 0.8329, 0.4998, 0.5283], ["Si", 0.0023, 0.8337, 0.5286], ["Si", 0.9981, 0.3337, 0.5286], ["C", 0.1667, 0.5, 0.5141], ["C", 0.3333, 0.8333, 0.5141], ["C", 0.1667, 1.0, 0.5141], ["C", 0.3333, 0.3333, 0.5141], ["C", 0.5, 0.6667, 0.5141], ["C", 0.5, 0.1667, 0.5141], ["C", 0.6667, 0.5, 0.5141], ["C", 0.8333, 0.8333, 0.5141], ["C", 0.6667, 1.0, 0.5141], ["C", 0.8333, 0.3333, 0.5141], ["C", 0.0, 0.6667, 0.5141], ["C", 0.0, 0.1667, 0.5141], ["Si", 0.1667, 0.5, 0.474], ["Si", 0.3333, 0.8333, 0.474], ["Si", 0.1667, 1.0, 0.474], ["Si", 0.3333, 0.3333, 0.474], ["Si", 0.5, 0.6667, 0.474], ["Si", 0.5, 0.1667, 0.474], ["Si", 0.6667, 0.5, 0.474], ["Si", 0.8333, 0.8333, 0.474], ["Si", 0.6667, 1.0, 0.474], ["Si", 0.8333, 0.3333, 0.474], ["Si", 0.0, 0.6667, 0.474], ["Si", 0.0, 0.1667, 0.474], ["C", 0.1667, 0.6667, 0.4606], ["C", 0.3333, 0.0, 0.4606], ["C", 0.1667, 0.1667, 0.4606], ["C", 0.3333, 0.5, 0.4606], ["C", 0.5, 0.8333, 0.4606], ["C", 0.5, 0.3333, 0.4606], ["C", 0.6667, 0.6667, 0.4606], ["C", 0.8333, 0.0, 0.4606], ["C", 0.6667, 0.1667, 0.4606], ["C", 0.8333, 0.5, 0.4606], ["C", 0.0, 0.8333, 0.4606], ["C", 0.0, 0.3333, 0.4606], ["Si", 0.1667, 0.6667, 0.4206], ["Si", 0.3333, 0.0, 0.4206], ["Si", 0.1667, 0.1667, 0.4206], ["Si", 0.3333, 0.5, 0.4206], ["Si", 0.5, 0.8333, 0.4206], ["Si", 0.5, 0.3333, 0.4206], ["Si", 0.6667, 0.6667, 0.4206], ["Si", 0.8333, 0.0, 0.4206], ["Si", 0.6667, 0.1667, 0.4206], ["Si", 0.8333, 0.5, 0.4206], ["Si", 0.0, 0.8333, 0.4206], ["Si", 0.0, 0.3333, 0.4206], ["C", 1.0, 0.5, 0.4074], ["C", 0.1667, 0.8333, 0.4074], ["C", 0.0, 0.0, 0.4074], ["C", 0.1667, 0.3333, 0.4074], ["C", 0.3333, 0.6667, 0.4074], ["C", 0.3333, 0.1667, 0.4074], ["C", 0.5, 0.5, 0.4074], ["C", 0.6667, 0.8333, 0.4074], ["C", 0.5, 1.0, 0.4074], ["C", 0.6667, 0.3333, 0.4074], ["C", 0.8333, 0.6667, 0.4074], ["C", 0.8333, 0.1667, 0.4074], ["Si", 1.0, 0.5, 0.3673], ["Si", 0.1667, 0.8333, 0.3673], ["Si", 0.0, 0.0, 0.3673], ["Si", 0.1667, 0.3333, 0.3673], ["Si", 0.3333, 0.6667, 0.3673], ["Si", 0.3333, 0.1667, 0.3673], ["Si", 0.5, 0.5, 0.3673], ["Si", 0.6667, 0.8333, 0.3673], ["Si", 0.5, 1.0, 0.3673], ["Si", 0.6667, 0.3333, 0.3673], ["Si", 0.8333, 0.6667, 0.3673], ["Si", 0.8333, 0.1667, 0.3673], ["C", 0.1667, 0.6667, 0.3539], ["C", 0.3333, 0.0, 0.3539], ["C", 0.1667, 0.1667, 0.3539], ["C", 0.3333, 0.5, 0.3539], ["C", 0.5, 0.8333, 0.3539], ["C", 0.5, 0.3333, 0.3539], ["C", 0.6667, 0.6667, 0.3539], ["C", 0.8333, 0.0, 0.3539], ["C", 0.6667, 0.1667, 0.3539], ["C", 0.8333, 0.5, 0.3539], ["C", 0.0, 0.8333, 0.3539], ["C", 0.0, 0.3333, 0.3539], ["H", 0.1667, 0.6667, 0.3312], ["H", 0.3333, 0.0, 0.3312], ["H", 0.1667, 0.1667, 0.3312], ["H", 0.3333, 0.5, 0.3312], ["H", 0.5, 0.8333, 0.3312], ["H", 0.5, 0.3333, 0.3312], ["H", 0.6667, 0.6667, 0.3312], ["H", 0.8333, 0.0, 0.3312], ["H", 0.6667, 0.1667, 0.3312], ["H", 0.8333, 0.5, 0.3312], ["H", 0.0, 0.8333, 0.3312], ["H", 0.0, 0.3333, 0.3312], ["Si", 0.9994, 0.4963, 0.9985], ["Si", 0.1677, 0.8358, 0.9985], ["Si", 0.0008, 0.0001, 0.9996], ["Si", 0.1643, 0.33, 0.0111], ["Si", 0.3258, 0.6654, 0.0], ["Si", 0.3332, 0.1728, 0.9993], ["Si", 0.496, 0.5006, 0.9966], ["Si", 0.6706, 0.8308, 0.9991], ["Si", 0.5015, 0.9969, 0.9988], ["Si", 0.6646, 0.3309, 0.9986], ["Si", 0.8376, 0.6672, 0.9985], ["Si", 0.8327, 0.1598, 0.9998], ["C", 0.1622, 0.6663, 0.013], ["C", 0.3351, 0.0027, 0.0119], ["C", 0.1658, 0.1643, 0.0148], ["C", 0.3311, 0.5, 0.0135], ["C", 0.4994, 0.8291, 0.0123], ["C", 0.5006, 0.3359, 0.0124], ["C", 0.6671, 0.6636, 0.012], ["C", 0.8334, 0.997, 0.0137], ["C", 0.6671, 0.1648, 0.0124], ["C", 0.8337, 0.4976, 0.012], ["C", 0.0015, 0.8341, 0.0127], ["C", 0.9969, 0.3305, 0.0139], ["Si", 0.1652, 0.6672, 0.0529], ["Si", 0.3342, 0.0008, 0.0524], ["Si", 0.1665, 0.1649, 0.0547], ["Si", 0.3344, 0.5009, 0.0543], ["Si", 0.4999, 0.833, 0.0527], ["Si", 0.5012, 0.3343, 0.0525], ["Si", 0.6671, 0.6656, 0.0523], ["Si", 0.8325, 0.9984, 0.0532], ["Si", 0.6661, 0.1658, 0.0527], ["Si", 0.8334, 0.5001, 0.0524], ["Si", 0.9996, 0.8328, 0.0527], ["Si", 0.9983, 0.3331, 0.0545], ["C", 0.1667, 0.5, 0.0666], ["C", 0.3333, 0.8333, 0.0666], ["C", 0.1667, 1.0, 0.0666], ["C", 0.3333, 0.3333, 0.0666], ["C", 0.5, 0.6667, 0.0666], ["C", 0.5, 0.1667, 0.0666], ["C", 0.6667, 0.5, 0.0666], ["C", 0.8333, 0.8333, 0.0666], ["C", 0.6667, 1.0, 0.0666], ["C", 0.8333, 0.3333, 0.0666], ["C", 0.0, 0.6667, 0.0666], ["C", 0.0, 0.1667, 0.0666], ["Si", 0.1667, 0.5, 0.1067], ["Si", 0.3333, 0.8333, 0.1067], ["Si", 0.1667, 1.0, 0.1067], ["Si", 0.3333, 0.3333, 0.1067], ["Si", 0.5, 0.6667, 0.1067], ["Si", 0.5, 0.1667, 0.1067], ["Si", 0.6667, 0.5, 0.1067], ["Si", 0.8333, 0.8333, 0.1067], ["Si", 0.6667, 1.0, 0.1067], ["Si", 0.8333, 0.3333, 0.1067], ["Si", 0.0, 0.6667, 0.1067], ["Si", 0.0, 0.1667, 0.1067], ["C", 0.1667, 0.6667, 0.1201], ["C", 0.3333, 0.0, 0.1201], ["C", 0.1667, 0.1667, 0.1201], ["C", 0.3333, 0.5, 0.1201], ["C", 0.5, 0.8333, 0.1201], ["C", 0.5, 0.3333, 0.1201], ["C", 0.6667, 0.6667, 0.1201], ["C", 0.8333, 0.0, 0.1201], ["C", 0.6667, 0.1667, 0.1201], ["C", 0.8333, 0.5, 0.1201], ["C", 0.0, 0.8333, 0.1201], ["C", 0.0, 0.3333, 0.1201], ["Si", 0.1667, 0.6667, 0.1601], ["Si", 0.3333, 0.0, 0.1601], ["Si", 0.1667, 0.1667, 0.1601], ["Si", 0.3333, 0.5, 0.1601], ["Si", 0.5, 0.8333, 0.1601], ["Si", 0.5, 0.3333, 0.1601], ["Si", 0.6667, 0.6667, 0.1601], ["Si", 0.8333, 0.0, 0.1601], ["Si", 0.6667, 0.1667, 0.1601], ["Si", 0.8333, 0.5, 0.1601], ["Si", 0.0, 0.8333, 0.1601], ["Si", 0.0, 0.3333, 0.1601], ["C", 1.0, 0.5, 0.1733], ["C", 0.1667, 0.8333, 0.1733], ["C", 0.0, 0.0, 0.1733], ["C", 0.1667, 0.3333, 0.1733], ["C", 0.3333, 0.6667, 0.1733], ["C", 0.3333, 0.1667, 0.1733], ["C", 0.5, 0.5, 0.1733], ["C", 0.6667, 0.8333, 0.1733], ["C", 0.5, 1.0, 0.1733], ["C", 0.6667, 0.3333, 0.1733], ["C", 0.8333, 0.6667, 0.1733], ["C", 0.8333, 0.1667, 0.1733], ["Si", 1.0, 0.5, 0.2134], ["Si", 0.1667, 0.8333, 0.2134], ["Si", 0.0, 0.0, 0.2134], ["Si", 0.1667, 0.3333, 0.2134], ["Si", 0.3333, 0.6667, 0.2134], ["Si", 0.3333, 0.1667, 0.2134], ["Si", 0.5, 0.5, 0.2134], ["Si", 0.6667, 0.8333, 0.2134], ["Si", 0.5, 1.0, 0.2134], ["Si", 0.6667, 0.3333, 0.2134], ["Si", 0.8333, 0.6667, 0.2134], ["Si", 0.8333, 0.1667, 0.2134], ["C", 0.1667, 0.6667, 0.2268], ["C", 0.3333, 0.0, 0.2268], ["C", 0.1667, 0.1667, 0.2268], ["C", 0.3333, 0.5, 0.2268], ["C", 0.5, 0.8333, 0.2268], ["C", 0.5, 0.3333, 0.2268], ["C", 0.6667, 0.6667, 0.2268], ["C", 0.8333, 0.0, 0.2268], ["C", 0.6667, 0.1667, 0.2268], ["C", 0.8333, 0.5, 0.2268], ["C", 0.0, 0.8333, 0.2268], ["C", 0.0, 0.3333, 0.2268], ["H", 0.1667, 0.6667, 0.2494], ["H", 0.3333, 0.0, 0.2494], ["H", 0.1667, 0.1667, 0.2494], ["H", 0.3333, 0.5, 0.2494], ["H", 0.5, 0.8333, 0.2494], ["H", 0.5, 0.3333, 0.2494], ["H", 0.6667, 0.6667, 0.2494], ["H", 0.8333, 0.0, 0.2494], ["H", 0.6667, 0.1667, 0.2494], ["H", 0.8333, 0.5, 0.2494], ["H", 0.0, 0.8333, 0.2494], ["H", 0.0, 0.3333, 0.2494], ["O", 0.6148, 0.6585, 0.8996], ["La", 0.7858, 0.2577, 0.9293], ["O", 0.5491, 0.9274, 0.79], ["O", 0.7078, 0.3184, 0.675], ["O", 0.8452, 0.5905, 0.7446], ["N", 0.4549, 0.735, 0.8507], ["O", 0.4686, 0.295, 0.7207], ["La", 0.4772, 0.6668, 0.799], ["La", 0.8782, 0.9837, 0.9288], ["O", 0.6771, 0.1009, 0.735], ["O", 0.0959, 0.8145, 0.8182], ["La", 0.8172, 0.5892, 0.794], ["O", 0.2745, 0.0807, 0.775], ["O", 0.6594, 0.9883, 0.9115], ["N", 0.7598, 0.0708, 0.8499], ["La", 0.5087, 0.8688, 0.7104], ["La", 0.4929, 0.7627, 0.9337], ["O", 0.8072, 0.151, 0.6165], ["La", 0.9439, 0.1724, 0.7147], ["La", 0.4913, 0.1051, 0.649], ["O", 0.0196, 0.0194, 0.9659], ["La", 0.1892, 0.2009, 0.6463], ["O", 0.5762, 0.7155, 0.7451], ["N", 0.5226, 0.9125, 0.6629], ["La", 0.6761, 0.505, 0.6504], ["La", 0.0696, 0.8042, 0.6393], ["O", 0.981, 0.9569, 0.7423], ["La", 0.7472, 0.9557, 0.7634], ["N", 0.0388, 0.5724, 0.6178], ["La", 0.3133, 0.8799, 0.7822], ["La", 0.4154, 0.4832, 0.7223], ["O", 0.8719, 0.4576, 0.8299], ["O", 0.6681, 0.3266, 0.6169], ["N", 0.9556, 0.953, 0.8788], ["O", 0.6562, 0.3474, 0.7821], ["N", 0.011, 0.9938, 0.6219], ["La", 0.9214, 0.3554, 0.645], ["O", 0.6608, 0.3268, 0.9637], ["La", 0.4007, 0.6903, 0.6427], ["O", 0.1603, 0.3581, 0.6171], ["O", 0.2707, 0.5494, 0.9124], ["La", 0.6633, 0.5257, 0.9351], ["O", 0.1772, 0.8406, 0.9639], ["La", 0.7356, 0.1913, 0.8092], ["La", 0.2013, 0.3889, 0.9469], ["O", 0.78, 0.7961, 0.8024], ["O", 0.5754, 0.5037, 0.836], ["O", 0.7621, 0.9303, 0.7007], ["La", 0.1396, 0.6137, 0.8372], ["O", 0.9444, 0.6863, 0.6803], ["La", 0.3752, 0.0575, 0.9359], ["O", 0.5042, 0.9878, 0.9641], ["O", 0.3017, 0.6479, 0.9659], ["La", 0.5281, 0.9936, 0.8709], ["O", 0.3178, 0.1882, 0.9654], ["O", 0.1743, 0.4277, 0.8454], ["O", 0.3697, 0.4394, 0.7778], ["O", 0.1958, 0.1471, 0.8332], ["O", 0.8499, 0.6677, 0.9638], ["N", 0.23, 0.6299, 0.7919], ["O", 0.5713, 0.2219, 0.9018], ["La", 0.7904, 0.9681, 0.6492], ["O", 0.625, 0.8126, 0.6145], ["O", 0.1885, 0.2753, 0.7274], ["O", 0.2777, 0.8593, 0.7331], ["O", 0.0088, 0.2359, 0.9135], ["La", 0.6915, 0.4002, 0.8651], ["N", 0.936, 0.1618, 0.7884], ["La", 0.1237, 0.3844, 0.7725], ["La", 0.4266, 0.283, 0.8051], ["O", 0.8497, 0.1604, 0.9657], ["O", 0.2999, 0.6318, 0.6934], ["La", 0.8066, 0.7455, 0.7151], ["La", 0.0945, 0.6656, 0.9284], ["La", 0.0936, 0.6359, 0.7149], ["O", 0.0045, 0.4729, 0.9639], ["O", 0.4913, 0.4978, 0.6184], ["La", 0.0074, 0.1953, 0.862], ["O", 0.6846, 0.8349, 0.9645], ["N", 0.984, 0.1961, 0.6684], ["O", 0.345, 0.1497, 0.615], ["O", 0.9838, 0.4079, 0.7318], ["La", 0.6993, 0.328, 0.7297], ["La", 0.2454, 0.0814, 0.7241], ["La", 0.1563, 0.9524, 0.8628], ["O", 0.5383, 0.1822, 0.8381], ["La", 0.391, 0.5241, 0.871], ["O", 0.8286, 0.6737, 0.6172], ["La", 0.042, 0.0028, 0.7945], ["La", 0.7292, 0.8226, 0.8551], ["N", 0.3334, 0.843, 0.6049], ["O", 0.2594, 0.0343, 0.6715], ["N", 0.2641, 0.8731, 0.8992], ["O", 0.5932, 0.5996, 0.6851], ["O", 0.8606, 0.4946, 0.9051], ["N", 0.4711, 0.506, 0.961]]}, "definitions": "The barrier for holes is the channel's valence edge less the insulator's, and that for electrons is the insulator's conduction edge less the channel's. By our own rule, the glass's valence edge passes over one filled level for every 20 anions, which in oxides usually puts it 0.2 to 0.7 eV under the highest, and with nitrogen can put it further. Its conduction edge passes over up to as many empty levels that are spread over fewer than ten atoms.", "run_times": ["r²SCAN and HSE06 on the channel's crystal (8 atoms): 8 s on 16 vCPUs (Intel Xeon).", "melt, quench and vibrations of the glass with PET-MAD, 6 runs (92 atoms): 1,346 to 2,414 s each on 4 vCPUs (AMD EPYC).", "r²SCAN relaxation of the glass in the DFT code, 6 runs (92 atoms): 142 to 926 s each on 16 vCPUs (AMD EPYC, Intel Xeon).", "levels of the glass in the DFT code, once with HSE06 and twice with dielectric-dependent PBE0, 6 runs (92 atoms): 283 to 610 s each on 16 vCPUs (AMD EPYC, Intel Xeon).", "melt and quench of the insulator on the channel with PET-MAD, 10 runs (264 atoms): 1,027 to 1,614 s each on 16 vCPUs (AMD EPYC).", "r²SCAN relaxation of the stack in the DFT code, 10 runs (360 atoms): 288 to 1,242 s each on 16 vCPUs (AMD EPYC, Intel Xeon)."]}